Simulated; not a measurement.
{"reaction": "[Bi(C₆H₄O₂)(H₂O)₃]⁺ + C₆H₄O₂²⁻ ⇌ [Bi(C₆H₄O₂)₂(H₂O)]⁻ + 2 H₂O", "what": "Binding of C₆H₄O₂²⁻, to give Bi(III) with 2 × catecholate, at a net charge of −1", "ligand": {"name": "catecholate", "as_a_neutral_molecule": "C₆H₆O₂", "SMILES_without_its_movable_protons,_and_with_its_donors_numbered": "[O-:1]c1ccccc1[O-:2]"}, "about": "An equilibrium in water at 25 °C and infinite dilution, of the sort that decides what wet etches, cleans and polishes dissolve and keep in solution. A complex here has one central atom, and is given in its lowest form found, with whatever number of bound waters that has. Ions and ligands are crossed to fill series, so many of these species would really precipitate, polymerise or react further, or form too slowly to be seen, and none of that is considered.", "series": ["Binding of C₆H₄O₂²⁻, to give M(III) with 2 × catecholate, at a net charge of −1", "Binding of L, with a charge of −2, to give Bi(III) with 2 × L, at a net charge of −1", "Binding of C₆H₄O₂²⁻, to give Bi(III) with n × catecholate, at a net charge of +3 − 2n"], "method": {"solvent": "There are two models of the water, both inside a continuum. The fuller one gives each solute 12 explicit outer waters, beyond any that are bound to its centre. The other has no outer waters. The continuum has no hydrogen bonds, and hydrates small or highly charged ions too weakly, so without outer waters a reaction that neutralises charge is often too favourable by many powers of ten.", "structures": "The learned potential OrbMol-v2, with a cheap continuum and corrections from DFT, searched the number of bound waters, the donors, the protons' places, the shape and the conformation. The lowest forms were then relaxed in B3LYP-D4 by PySCF, in C-PCM water with SMD's radii, with def2-SVP on H to F, def2-TZVP on heavier atoms (less the main groups' f functions), and diffuse functions on N, chalcogens and halogens. They were ranked by their free energy in ωB97M-V, the main method, less 8 kJ/mol for each bound water, which is our estimate of its gain from outer waters. The lowest was given outer waters, as were any close second and any likely form with one or two more bound waters, which may last only among outer ones. The lowest of those was then taken, by that method and the potential's vibrations, or by DFT's own where those were in doubt. It's used in every method. The model with no outer waters uses the form from which that cluster was begun, which needn't be its own lowest. Except under its clusters, a species is described below as it is with no outer waters.", "outer_waters": "The learned potential searched about 250 arrangements of the outer waters on that form, and B3LYP-D4 relaxed the whole of the likeliest cluster in which the solute keeps its protons and ligands. Its vibrations are from one-sided differences of DFT's forces, less the potential's estimate of their anharmonic error. A solute X has the chemical potential of X(H₂O)₁₂, less that of (H₂O)₁₂ at a twelfth of the liquid's concentration. One minimum so stands for the liquid's many arrangements. Bound waters may come off as it relaxes, which leaves more than 12 outer ones, and those further ones are subtracted at water's own chemical potential. The solute's conformation isn't searched again among the waters, so it may keep an inner hydrogen bond that they would really open. A free ligand, or an ion with only water's ligands, usually has the mean of two or three independent searches. Any CCSD(T) value with outer waters is ωB97M-V's, plus what CCSD(T) changes in the reaction without them, in which each proton is for this counted as H₃O⁺ less H₂O. There is none if a species has another form among the waters.", "free_energies": "All methods share the terms for nuclear motion: a rigid rotor with B3LYP-D4's unscaled harmonic vibrations, from differences of its forces, with Grimme's free-rotor entropy for modes under about 100 cm⁻¹. Small imaginary wavenumbers, which waters' nearly free turns often give, count as real. The terms include the spin's multiplicity and the symmetry number, which for a complex and its clusters is that of its donors on the nearest ideal polyhedron, halved if it's chiral and its ligand isn't. A linear complex has the whole molecule's, if that is larger. Other forms, conformers and orbital degeneracy aren't counted. Solutes are at 1 mol/L, and water is the pure liquid.", "energies": "Final energies are single points by PySCF, in the def2-TZVPD basis with density fitting, in SMD's continuum of water at 25 °C, with SMD18's radii for Br and I and at least 2 Å for each metal. Elements past Kr have def2's scalar-relativistic core potentials, and there is no other relativity, no spin–orbit coupling and no counterpoise correction. The second continuum is C-PCM, with 1.2 times the van der Waals radii (1.32 Å for H, and at least 2.4 Å for metals) and no surface tensions. The values in a vacuum are on the same structures. There most ions with two or more negative charges don't bind their last electrons, which only the basis holds in.", "water": "With outer waters, a water molecule's chemical potential is the step from (H₂O)₁₂ to (H₂O)₁₃, by the means of about 16 searches of each. Without them, it's that of one molecule in the continuum, at 55.34 mol/L.", "properties": "Charges, spins and Wiberg's bond orders are of ωB97M-V's orbitals in SMD, in intrinsic atomic orbitals that are built on the free atoms' Hartree–Fock orbitals. The frontier levels are that calculation's too, where the lowest empty one is often a diffuse state, and the dipole is about the centre of mass.", "tests": "Of 464 species that were searched again with twice the starts, 13 came out over 14 kJ/mol lower with outer waters, which is 2.5 powers of ten in a constant, and 13 as much higher. The largest fall was 25 kJ/mol. Of 925 searches of outer waters on ions that had several, 1 ended over 25 kJ/mol above their middle one, or the lower of two. Such a stray is left out, but wouldn't be noticed in a complex with a ligand, which nearly always has only one. In 189 reactions with no outer waters, ωB97M-V/def2-QZVPPD was 2.9 kJ/mol from the main method on average (4.2% of their free energies' mean size). In 189 reactions with no outer waters, ωB97M-V by Psi4 was 0.9 kJ/mol from the main method on average (1.3% of their free energies' mean size).", "runs": "The runs below include those on rival forms, whose warnings needn't apply to the forms that are used."}, "results": [{"model": "with 12 outer waters", "equation": "[Bi(C₆H₄O₂)(H₂O)₃]⁺ + C₆H₄O₂²⁻ ⇌ [Bi(C₆H₄O₂)₂(H₂O)]⁻ + 2 H₂O", "known_error": "Against 553 binding constants that were measured, or follow from measured constants, ωB97M-V's values with 12 outer waters were 2.5 powers of ten off on average (50% of their mean size), with a mean error of +1.8. The other methods' average misses were: PBE0-D3(BJ) 3.3, r²SCAN-D4 2.9, CCSD(T) 2.5 (on 131). Between like-charged cases that differ only in the ion or the ligand, the 2741 changes were off by 67% of their measured mean size, and 92% of the 1754 of a power of ten or more had the right sign. Within one oxidation state, the 2708 changes were off by 67% of their measured mean size, and 92% of the 1736 of a power of ten or more had the right sign. The check of ωB97M-V, whose marks were 2 powers of ten, 50% and 85%, was missed. For the 172 with a ligand that we class, like this one, as binding by two donors, the mean error was +2.3, with a standard deviation of 1.8. For the 7 with this case's charges, the mean error was +0.3, with a standard deviation of 2.8. For the 3 with this ion, the mean error was +3.4. For the 9 with this ligand, the mean error was +2.7, with a standard deviation of 2.2.", "scatter": "Independent searches of one solute's outer waters scatter by about 6 kJ/mol, which here is a standard deviation of about 1.5 in the value.", "log₁₀ K of binding": {"ωB97M-V": 15.8, "PBE0-D3(BJ)": 14.6, "r²SCAN-D4": 13.1}, "agreement": "The 3 methods agree in sign, and span 2.7, or 17% of ωB97M-V's value. They share the structures and the model of the water, whose errors aren't in that spread."}, {"model": "with no outer waters", "equation": "[Bi(C₆H₄O₂)(H₂O)₃]⁺ + C₆H₄O₂²⁻ ⇌ [Bi(C₆H₄O₂)₂]⁻ + 3 H₂O", "known_error": "Against 553 binding constants that were measured, or follow from measured constants, ωB97M-V's values with no outer waters were 9.3 powers of ten off on average (185% of their mean size), with a mean error of +9.3. The other methods' average misses were: PBE0-D3(BJ) 10.0, r²SCAN-D4 10.1, LC-ωPBE-D3(BJ) 10.4, CCSD(T) 9.1 (on 188). Between like-charged cases that differ only in the ion or the ligand, the 2741 changes were off by 121% of their measured mean size, and 93% of the 1754 of a power of ten or more had the right sign. Within one oxidation state, the 2708 changes were off by 120% of their measured mean size, and 93% of the 1736 of a power of ten or more had the right sign. The check of ωB97M-V, whose marks were 2 powers of ten, 50% and 85%, was missed. For the 172 with a ligand that we class, like this one, as binding by two donors, the mean error was +9.8, with a standard deviation of 4.6. For the 7 with this case's charges, the mean error was +9.1, with a standard deviation of 3.3. For the 3 with this ion, the mean error was +9.9. For the 9 with this ligand, the mean error was +15.7, with a standard deviation of 6.3.", "log₁₀ K of binding": {"ωB97M-V": 31.5, "PBE0-D3(BJ)": 31.5, "r²SCAN-D4": 31.2, "LC-ωPBE-D3(BJ)": 32.5}, "agreement": "The 4 methods agree in sign, and span 1.3, or 4% of ωB97M-V's value. They share the structures and the model of the water, whose errors aren't in that spread.", "in_another_continuum": {"ωB97M-V in C-PCM": 42.9}}], "free_energy's_parts_kJ_per_mol": {"ωB97M-V energy in a vacuum": -1107.1, "ωB97M-V SMD solvation": 953.3, "B3LYP-D4 nuclear motion, with spin and symmetry": -26.3, "total with no outer waters": -180.0, "ωB97M-V change to the model with outer waters": 89.6, "total with 12 outer waters": -90.4}, "species": [{"species": "[Bi(C₆H₄O₂)(H₂O)₃]⁺", "spin": "singlet", "coordination_number": 5, "shape": "irregular, and nearest to square pyramidal", "opposite_each_other": ["H₂O and H₂O", "H₂O and phenolic O of C₆H₄O₂"], "bonds_to_the_centre": [{"donor": "phenolic O of C₆H₄O₂", "B3LYP-D4_lengths_Å": [2.153, 2.189], "ωB97M-V_bond_orders": [0.62, 0.57]}, {"donor": "H₂O", "B3LYP-D4_lengths_Å": [2.497, 2.499, 2.569], "ωB97M-V_bond_orders": [0.25, 0.25, 0.2]}], "ωB97M-V_charges_e": {"Bi": 1.79, "C₆H₄O₂": -1.2, "H₂O, on average": 0.14}, "most_positive_proton": {"on": "O", "ωB97M-V_charge_e": 0.436, "B3LYP-D4_bond_length_Å": 0.973}, "ωB97M-V_levels_eV": {"highest filled": -7.902, "lowest empty": 0.449}, "ωB97M-V_dipole_D": 12.7, "ωB97M-V_SMD_solvation_energy_kJ_per_mol": -374.4, "B3LYP-D4_zero_point_energy_kJ_per_mol": 415.0, "symmetry_number": 1, "searched": {"relaxations by the learned potential": 352, "constitutions ranked by DFT": 53, "forms that DFT began to relax": 14}, "other_forms": [{"form": "[Bi(C₆H₄O₂)(H₂O)₅]⁺", "spin": "singlet", "shape": "pentagonal bipyramidal", "donors": {"phenolic O of C₆H₄O₂": 2, "H₂O": 5}, "free_energy_above_it_with_no_outer_waters_kJ_per_mol": {"ωB97M-V": 6.2, "PBE0-D3(BJ)": 8.3, "r²SCAN-D4": 2.1, "LC-ωPBE-D3(BJ)": 12.5}}, {"form": "[Bi(C₆H₄O₂)(H₂O)₄]⁺", "spin": "singlet", "shape": "octahedral", "donors": {"phenolic O of C₆H₄O₂": 2, "H₂O": 4}, "free_energy_above_it_with_no_outer_waters_kJ_per_mol": {"ωB97M-V": 6.2, "PBE0-D3(BJ)": 6.5, "r²SCAN-D4": 4.1, "LC-ωPBE-D3(BJ)": 9.1}}], "forms_compared_with_outer_waters": {"about": "Each is from its own search, and as DFT left it. Their free energies are by ωB97M-V and the learned potential's vibrations, and are unsure by about 10 kJ/mol. ", "forms": [{"form": "[Bi(C₆H₄O₂)(H₂O)₃]⁺", "spin": "singlet", "shape": "square pyramidal", "donors": {"phenolic O of C₆H₄O₂": 2, "H₂O": 3}, "free_energy_kJ_per_mol": 0}, {"form": "[Bi(C₆H₄O₂)(H₂O)₅]⁺", "spin": "singlet", "shape": "capped trigonal prismatic", "donors": {"phenolic O of C₆H₄O₂": 2, "H₂O": 5}, "free_energy_kJ_per_mol": 2}]}, "its_clusters_with_outer_waters": [{"hydrogen_bonds_given_to_the_outer_waters": 6, "hydrogen_bonds_taken_from_them": 5, "ωB97M-V_charge_on_them_e": 0.2, "B3LYP-D4_bonds_to_the_centre_Å": {"phenolic O of C₆H₄O₂": [2.197, 2.256], "H₂O": [2.409, 2.438, 2.484]}, "ωB97M-V_chemical_potential_less_that_with_no_outer_waters_kJ_per_mol": -20.1}]}, {"species": "C₆H₄O₂²⁻", "spin": "singlet", "ωB97M-V_most_negative_donor's_charge_e": -0.92, "ωB97M-V_levels_eV": {"highest filled": -6.271, "lowest empty": 1.374}, "ωB97M-V_dipole_D": 12.17, "ωB97M-V_SMD_solvation_energy_kJ_per_mol": -926.7, "B3LYP-D4_zero_point_energy_kJ_per_mol": 218.0, "symmetry_number": 2, "searched": {"relaxations by the learned potential": 132, "constitutions ranked by DFT": 1, "forms that DFT began to relax": 3}, "its_clusters_with_outer_waters": [{"hydrogen_bonds_given_to_the_outer_waters": 0, "hydrogen_bonds_taken_from_them": 6, "ωB97M-V_charge_on_them_e": -0.68, "ωB97M-V_chemical_potential_less_that_with_no_outer_waters_kJ_per_mol": -67.7}, {"hydrogen_bonds_given_to_the_outer_waters": 0, "hydrogen_bonds_taken_from_them": 6, "ωB97M-V_charge_on_them_e": -0.68, "ωB97M-V_chemical_potential_less_that_with_no_outer_waters_kJ_per_mol": -67.4}, {"hydrogen_bonds_given_to_the_outer_waters": 0, "hydrogen_bonds_taken_from_them": 6, "ωB97M-V_charge_on_them_e": -0.65, "ωB97M-V_chemical_potential_less_that_with_no_outer_waters_kJ_per_mol": -65.4}]}, {"species": "[Bi(C₆H₄O₂)₂]⁻", "spin": "singlet", "coordination_number": 4, "shape": "distorted seesaw", "bonds_to_the_centre": [{"donor": "phenolic O of C₆H₄O₂", "B3LYP-D4_lengths_Å": [2.199, 2.2, 2.281, 2.281], "ωB97M-V_bond_orders": [0.54, 0.54, 0.44, 0.44]}], "ωB97M-V_charges_e": {"Bi": 1.69, "C₆H₄O₂, on average": -1.34}, "ωB97M-V_levels_eV": {"highest filled": -7.433, "lowest empty": 0.753}, "ωB97M-V_dipole_D": 7.54, "ωB97M-V_SMD_solvation_energy_kJ_per_mol": -255.4, "B3LYP-D4_zero_point_energy_kJ_per_mol": 451.8, "symmetry_number": 1.0, "searched": {"relaxations by the learned potential": 264, "constitutions ranked by DFT": 32, "forms that DFT began to relax": 9}, "B3LYP-D4_harmonic_wavenumbers_cm⁻¹": "20 51 56 90 146 192 192 201 221 231 232 312 320 469 472 489 504 527 534 580 580 605 608 616 622 754 755 756 758 797 802 867 869 871 871 942 944 984 985 1044 1045 1108 1108 1142 1142 1219 1219 1273 1279 1284 1289 1353 1354 1471 1471 1505 1508 1612 1613 1625 1625 3165 3165 3172 3173 3181 3181 3190 3190", "B3LYP-D4_atoms_Å": "Bi 0.000 0.000 0.000; O -2.020 0.792 0.358; C -2.096 1.775 1.282; C -3.296 2.447 1.541; C -3.346 3.476 2.493; C -2.189 3.837 3.191; C -0.981 3.171 2.941; C -0.914 2.134 1.997; O 0.214 1.455 1.744; H -4.191 2.156 0.984; H -4.291 3.992 2.684; H -2.221 4.638 3.934; H -0.071 3.443 3.482; O -0.835 -0.316 -2.099; C -0.663 0.749 -2.895; C -1.220 0.836 -4.180; C -0.993 1.962 -4.985; C -0.210 3.018 -4.510; C 0.347 2.952 -3.224; C 0.127 1.834 -2.411; O 0.640 1.754 -1.163; H -1.829 0.004 -4.543; H -1.432 2.008 -5.986; H -0.031 3.898 -5.133; H 0.957 3.772 -2.836", "forms_compared_with_outer_waters": {"about": "Each is from its own search, and as DFT left it. Their free energies are by ωB97M-V and the learned potential's vibrations, and are unsure by about 10 kJ/mol. ", "forms": [{"form": "[Bi(C₆H₄O₂)₂(H₂O)]⁻", "spin": "singlet", "shape": "square pyramidal", "donors": {"phenolic O of C₆H₄O₂": 4, "H₂O": 1}, "free_energy_kJ_per_mol": 0}, {"form": "[Bi(C₆H₄O₂)₂]⁻", "spin": "singlet", "shape": "seesaw", "donors": {"phenolic O of C₆H₄O₂": 4}, "free_energy_kJ_per_mol": 6}]}, "its_clusters_with_outer_waters": [{"its_form_in_this_cluster": {"form": "[Bi(C₆H₄O₂)₂(H₂O)]⁻", "spin": "singlet", "shape": "square pyramidal", "donors": {"phenolic O of C₆H₄O₂": 4, "H₂O": 1}}, "hydrogen_bonds_given_to_the_outer_waters": 2, "hydrogen_bonds_taken_from_them": 8, "ωB97M-V_charge_on_them_e": -0.42, "B3LYP-D4_bonds_to_the_centre_Å": {"phenolic O of C₆H₄O₂": [2.227, 2.258, 2.312, 2.316], "H₂O": [2.716]}, "ωB97M-V_chemical_potential_less_that_with_no_outer_waters_kJ_per_mol": -24.4}], "the_first_cluster's_B3LYP-D4_atoms_Å": "Bi 0.000 0.000 0.000; O 1.191 -0.389 -1.943; C 0.555 -1.138 -2.860; C 1.136 -1.481 -4.087; C 0.427 -2.258 -5.014; C -0.872 -2.688 -4.721; C -1.460 -2.356 -3.493; C -0.753 -1.596 -2.556; O -1.258 -1.322 -1.329; H 2.150 -1.133 -4.304; H 0.892 -2.520 -5.968; H -1.430 -3.288 -5.444; H -2.467 -2.699 -3.243; O 0.820 -1.807 1.012; C -0.074 -2.518 1.751; C 0.229 -3.797 2.228; C -0.720 -4.513 2.975; C -1.968 -3.944 3.244; C -2.276 -2.660 2.772; C -1.339 -1.931 2.026; O -1.581 -0.707 1.538; H 1.207 -4.228 2.004; H -0.477 -5.514 3.339; H -2.711 -4.498 3.822; H -3.250 -2.209 2.977; O 2.554 0.711 0.589; H 2.715 0.306 1.479; H 3.106 0.178 -0.036; O 3.743 -0.871 -1.343; H 3.565 -1.775 -1.000; H 2.865 -0.651 -1.747; O 2.636 -3.263 -0.384; H 2.102 -3.747 -1.058; H 1.971 -2.741 0.131; O 0.970 -4.583 -2.162; H 0.889 -4.081 -2.989; H 0.117 -4.427 -1.692; O -4.100 0.131 1.333; H -4.074 1.099 1.291; H -3.151 -0.149 1.472; O -3.994 -1.112 -1.160; H -4.133 -0.630 -0.314; H -3.011 -1.156 -1.247; O 2.668 -0.809 2.838; H 2.026 -1.285 2.268; H 3.474 -1.378 2.847; O 4.903 -2.438 2.857; H 5.619 -2.044 2.336; H 4.640 -3.250 2.353; O 2.129 3.287 -0.194; H 2.938 3.816 -0.134; H 2.369 2.404 0.177; O -4.209 -3.851 -0.627; H -4.220 -2.881 -0.803; H -3.253 -4.063 -0.620; O 4.030 -4.630 1.475; H 4.743 -5.116 1.034; H 3.515 -4.198 0.743; O -1.349 -4.052 -0.683; H -1.049 -4.214 0.227; H -1.338 -3.070 -0.770; O 1.591 2.232 -2.768; H 1.791 2.673 -1.915; H 1.470 1.287 -2.519"}], "run_times": ["a search by a learned potential (OrbMol-v2, with a cheap continuum), with single points by B3LYP-D4 in C-PCM water in PySCF, 3 runs (3 to 28 atoms): 18 to 777 s each on 8 vCPUs (AMD EPYC).", "relaxation of the likeliest forms by B3LYP-D4 in C-PCM water, in PySCF, 2 runs (25 to 28 atoms): 264 to 873 s each on 8 vCPUs (AMD EPYC, Intel Xeon).", "a search by a learned potential (OrbMol-v2, with a cheap continuum), with single points and forces by B3LYP-D4 in C-PCM water in PySCF (34 atoms): 1,294 s on 8 vCPUs (AMD EPYC).", "relaxation of the likeliest forms by B3LYP-D4 in C-PCM water, in PySCF, 2 runs (31 to 37 atoms): 697 to 1,283 s each on 16 vCPUs (AMD EPYC, Intel Xeon).", "relaxation of the likeliest forms by B3LYP-D4 in C-PCM water, in PySCF, 2 runs (3 to 12 atoms): 17 to 85 s each on 4 vCPUs (AMD EPYC).", "vibrations by B3LYP-D4 in C-PCM water, in PySCF, 2 runs (3 to 12 atoms): 5 to 221 s each on 4 vCPUs (AMD EPYC).", "def2-TZVPD single points in PySCF, in four functionals in SMD water, and in ωB97M-V also in C-PCM and a vacuum, 5 runs (3 to 22 atoms): 11 to 756 s each on 4 vCPUs (AMD EPYC).", "def2-TZVPD single points in PySCF, in four functionals in SMD water, and in ωB97M-V also in C-PCM and a vacuum, 7 runs (25 to 28 atoms): 618 to 1,276 s each on 8 vCPUs (AMD EPYC, Intel Xeon).", "vibrations by B3LYP-D4 in C-PCM water, in PySCF, 4 runs (22 to 28 atoms): 473 to 1,391 s each on 16 vCPUs (AMD EPYC).", "a search for forms with more bound waters by a learned potential (OrbMol-v2, with a cheap continuum), with single points by B3LYP-D4 in C-PCM water in PySCF, 2 runs (31 atoms): 151 to 275 s each on 8 vCPUs (AMD EPYC).", "a search of outer waters by a learned potential (OrbMol-v2, with a cheap continuum), 8 runs (48 to 67 atoms): 1,015 to 1,557 s each on 32 vCPUs (AMD EPYC, Intel Xeon).", "relaxation with outer waters by B3LYP-D4 in C-PCM water, in PySCF, 4 runs (61 to 67 atoms): 959 to 3,118 s each on 32 vCPUs (AMD EPYC, Intel Xeon).", "def2-TZVPD single points in PySCF, in three functionals in SMD water, 4 runs (58 to 67 atoms): 1,233 to 2,705 s each on 32 vCPUs (AMD EPYC, Intel Xeon).", "relaxation with outer waters by B3LYP-D4 in C-PCM water, in PySCF, 4 runs (48 to 58 atoms): 545 to 1,096 s each on 16 vCPUs (AMD EPYC).", "vibrations with outer waters by B3LYP-D4 in C-PCM water, in PySCF, 13 runs (48 to 64 atoms): 985 to 6,582 s each on 32 vCPUs (AMD EPYC, Intel Xeon).", "def2-TZVPD single points in PySCF, in three functionals in SMD water, 3 runs (48 atoms): 778 to 1,150 s each on 16 vCPUs (AMD EPYC, Intel Xeon).", "a search by a learned potential (OrbMol-v2, with a cheap continuum), with single points and forces by B3LYP-D4 in C-PCM water in PySCF (43 atoms): 1,565 s on 16 vCPUs (AMD EPYC).", "def2-TZVPD single points in PySCF, in three functionals in SMD water (64 atoms): 1,783 s on 60 vCPUs (Intel Xeon)."]}